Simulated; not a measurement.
{"title": "A matched pair for the selective deposition of HfO₂: HfCl₄, with NMe₃ as the inhibitor, on Ru(0001) and on HfO₂", "precursor": "HfCl₄ [hafnium tetrachloride]", "inhibitor": "NMe₃ [trimethylamine]", "co-reactant": "H₂O [water]", "series": ["Selective deposition: HfCl₄ [hafnium tetrachloride], after each inhibitor, on two surfaces. The first is bare Ru(0001), and the second is amorphous HfO₂ with 6.7 OH per nm²"], "method": "Plane-wave PAW DFT, on periodic slabs. Learned potentials quenched any glass and proposed the poses and paths, and r²SCAN+rVV10 refined the lowest, so it gives the structures, bond lengths and charges. The other functionals' energies are single points on those structures, with hybrids only where the slab has a gap. A lower pose or path may exist, and only a few sorts of first reaction were searched. On a layer those were up to three sorts at what is left of the surface, and one attack on the inhibitor.", "known_errors": "Such calculations failed our test of whether they predict a measured selectivity. A kinetic rule, which we fixed beforehand, turned their energies into a call of growth on one surface, on the other, or with no selectivity. It was right for 22 of 50 published cases (44%), where always saying “no selectivity” is right for 25. Of the 25 selective cases it got 6 and had 3 backwards, and it called 9 of the other 25 selective. Where all the functionals agreed it was right for 19 of 38. On 24 further cases it got 11, as does that same guess. This tests the slabs, the energies and that rule together, and says nothing of any one energy's accuracy. The simpler comparisons of rates that are given here weren't tested themselves, and neither they nor the methods' agreement should be read as a forecast of whether or where a film grows. Each surface is one small, ideal patch, which is taken to stay as it is. A rate is that of the most reactive site that was found, however scarce, so a face with few such sites can seem as reactive as one with many. Steps, grain boundaries, dirt, later reactions, the precursor's decomposition in the gas and the growth of nuclei are left out, so a ratio of first steps' rates isn't a film's selectivity. This method's transition states missed our check against measurements: r²SCAN+rVV10 put 18 of 19, mostly of small molecules on silicon and metals, lower against the gas than experiments do, and was off by 0.38 eV on average (76% of their mean size, or 3.7 decades in a rate at 250 °C), and rev-vdW-DF2 by 0.30 eV (59%). A second check judged r²SCAN+rVV10's mean errors by pass marks that we fixed beforehand. Its measurements are mostly of small molecules, and its desorptions mostly of weakly bound ones, near 200 K. The 55 free-energy barriers to desorption from metals were 22% off, mostly too high, which passes, but is no better than guessing one value for all (rev-vdW-DF2 was 30% off, mostly too low, and misses). Without Au and Ag r²SCAN+rVV10's error is 32%, which would miss. The 31 on bare oxides and graphite were 18% off, which passes (rev-vdW-DF2 was 29% off, and misses). The 20 prefactors of desorption were 1.5 decades off, mostly too high, which only just passes, but is no better than guessing one value for all. The 16 free-energy barriers to a first reaction on metals were 26% off, mostly too low, which misses (rev-vdW-DF2 was 26% off, mostly too low, and misses). The 14 free-energy barriers to a layer's decomposition on metals were 51% off, mostly too high, which misses, and is no better than guessing one value for all (rev-vdW-DF2 was 50% off, and misses). The worst was four times too high, in a perfect layer that left its fragments no free site, and 3 more layers gave no value. The 10 chances that a precursor reacts at a collision were 4.2 decades off, too high in 8, which misses, and is no better than guessing one value for all (rev-vdW-DF2 was 4.0 decades off, too high in 8, and misses). About half of those references are our estimates from the dose that saturates a face, whereas the calculation is for its best site. The 12 chances that H₂ or CH₄ reacts at a collision with a metal were 1.6 decades off, too high in 12, which passes (rev-vdW-DF2 was 1.0 decades off, too high in 10, and passes). The 43 full layers' densities were 27% off, which misses. On metals the outcome was right for 42 of 43 molecules that react on heating, and 18 of 27 that leave whole, which misses. Another 5 of its slowest cases hadn't ended. No rate was checked for a precursor of Mo, Ru or Hf, on a native oxide, or for any precursor on a layer.", "definitions": "Energies are electronic ones, in eV, with no zero-point term. A binding energy, a top and a reaction energy count from the surface and the molecule apart, and are negative where they lie lower. A reaction's top is its highest saddle, or what stands in for one, and its products may lie higher still. Its barrier is that top above the whole molecule's bound state, as it's given. No barrier was searched between that state and the gas or a path's start, so the desorption barrier is taken as the binding's size. A reaction's values are those of the site where its path was followed, and its product may lie lower at another. A table of the fastest reaction's rates takes each method's own fastest at each temperature. But on a layer each reaction's way in from the gas was followed too, and gives the top where it's the harder step. A layer's loss counts from the intact layer, with any co-reactant apart. It's that of one of the better-held molecules, so a weaker one may go sooner, and the last ones later. A method that has no value for it is given r²SCAN+rVV10's in the fates. Those and the uptakes are a freshly dosed layer's, before any co-reactant. A star marks what is bound to the surface, and ·H a molecule or ligand that has taken up a hydrogen.", "rates": {"about": "Rates are by transition-state theory, from each named method's energies on r²SCAN+rVV10's structures, with a value for each temperature. The spread is the range of the methods' logarithms. rev-vdW-DF2 and optB88-vdW are close kin, so their agreement shows little. Gases are ideal, with their translation, rigid rotation, symmetry number and spin. Calculated vibrations are r²SCAN+rVV10's harmonic ones, of the whole molecule and of the surface's light atoms that it engages. A small imaginary one counts as real, and any under 50 cm⁻¹ is raised to that. Vibrations from the clean face are r²SCAN+rVV10's harmonic ones for the same sort of state without the inhibitor, so they leave out any entropy that crowding takes. Estimated vibrations come from a rule of ours, which turns a gas's rigid motions into soft vibrations and is fitted to calculated ones, so their prefactors are only typical ones. On 919 calculated states, most of them outside that fit, it misses the free energy's thermal part by 12% on average (about 13-fold in a rate at 280 °C), and by far more with bulky ligands, so it's shifted to match a like calculated state where there is one. Every site is taken to cover 0.2 nm², to match the calculated one, to ignore its neighbours and to trap each molecule that strikes it while it's empty. Desorption follows from that by detailed balance. “At once” marks a constant over kT/h, about 10¹³ s⁻¹, where this theory fails and no spread is given. A reaction's rate is how fast an unreacted site is converted for good, if that were its only reaction. A product can fall back until its by-product leaves, or until a further step uses it up, which is assumed to take a second. Only the time that a site spends unreacted is counted, so a rate can exceed that step's. A layer's group that leaves as a molecule counts as lost only once it's in the gas. An H atom that splits off an arriving molecule on a metal is assumed not to return. The rate includes the wait for a molecule, so it can't exceed the collisions, and methods that all reach that limit may still differ on the barrier. Tunnelling, other conformers and a weakly bound molecule's free gliding are left out, so the spread isn't the whole error. These are single steps on an ideal face, and not rates of growth.", "celsius": [150, 250, 350], "pressures_Pa": {"precursor": 10, "inhibitor": 100, "co-reactant": 100}}, "surfaces": {"Ru(0001)": {"is": "bare Ru(0001)", "work_function_eV": {"r²SCAN+rVV10": 5.15}}, "HfO₂": {"is": "amorphous HfO₂ with 6.7 OH per nm²", "note": "This is one patch of 1.2 nm² of one glass, whose sites differ from each other and from other patches'.", "slab's_band_edges_from_the_vacuum_eV": {"r²SCAN+rVV10": {"highest_filled": -5.69, "lowest_empty": -1.4}, "HSE06-D3(BJ)": {"highest_filled": -6.39, "lowest_empty": -1.07}}}}, "precursor_on_the_clean_surfaces": {"Ru(0001)": {"cell": "1.01 nm², 64 atoms before the gas, 3×3 k-points and 510 eV", "whole_molecule": {"held_by": "4 bonds between its Hf and the face's Ru and 3 bonds between its Cl and the face's Ru", "shortest_distances_Å": {"its Hf to the face's Ru": 2.54, "its Cl to the face's Ru": 2.45}, "its_most_stretched_bond": "Hf–Cl, by 10%", "bader_charge_of_the_bound_molecule_e": -0.32, "binding_energy_eV": {"r²SCAN+rVV10": -2.91, "rev-vdW-DF2": -2.4, "optB88-vdW": -2.38, "spread": "0.53 eV (18%)"}, "vibrations": "calculated", "desorption": {"log10_prefactor_per_second_at_250_C": 17.1, "log10_rate_constant_per_second": {"r²SCAN+rVV10": [-16.3, -9.9, -5.6], "rev-vdW-DF2": [-10.2, -5.0, -1.4], "optB88-vdW": [-9.9, -4.7, -1.2], "spread": [6.4, 5.2, 4.4]}}}, "fastest_reaction_by_r²SCAN+rVV10_at_250_C": {"equation": "HfCl₄ → HfCl₃* + Cl*", "doubts": ["Some of these results are doubtful; see the notes after them."], "sort": "scission of its Hf–Cl bond", "lengths_at_its_top_Å": {"Hf–Cl, parting": 4.21}, "bader_charge_of_the_gas's_atoms_at_its_end_e": -0.28, "reaction_energy_eV": {"r²SCAN+rVV10": -2.92, "rev-vdW-DF2": -2.41, "optB88-vdW": -2.32, "spread": "0.60 eV (21%)"}, "vibrations": "calculated", "log10_prefactor_per_second_at_250_C": 12.7, "notes_on_the_results": {"doubts": ["By r²SCAN+rVV10 at 250 °C its product mostly falls back, so its rate rests on the assumed further step, and would be higher if that is quicker, as when its parts move apart on the metal or one of them desorbs.", "Its saddle is very loose, or another motion's."]}}}, "HfO₂": {"cell": "1.19 nm², 105 atoms before the gas, 1×1 k-points and 540 eV", "whole_molecule": {"held_by": "2 bonds between its Hf and the face's O, 1 bond between its Cl and the face's Hf and 2 hydrogen bonds between its Cl and the face's H", "shortest_distances_Å": {"its Hf to the face's O": 2.13, "its Cl to the face's Hf": 2.75, "its Cl to the face's H": 2.24}, "its_most_stretched_bond": "Hf–Cl, by 9%", "bader_charge_of_the_bound_molecule_e": -0.12, "binding_energy_eV": {"r²SCAN+rVV10": -2.85, "rev-vdW-DF2": -2.36, "optB88-vdW": -2.59, "HSE06-D3(BJ)": -3.03, "ωB97M-V": -3.01, "spread": "0.67 eV (24%)"}, "vibrations": "calculated", "desorption": {"log10_prefactor_per_second_at_250_C": 17.6, "log10_rate_constant_per_second": {"r²SCAN+rVV10": [-15.0, -8.7, -4.5], "rev-vdW-DF2": [-9.2, -4.1, -0.6], "optB88-vdW": [-11.9, -6.3, -2.5], "HSE06-D3(BJ)": [-17.2, -10.5, -6.0], "ωB97M-V": [-16.9, -10.3, -5.9], "spread": [8.0, 6.4, 5.4]}}}, "fastest_reaction_by_r²SCAN+rVV10_at_250_C": {"equation": "O–H* + HfCl₄ → O–HfCl₃* + HCl", "sort": "exchange of its Cl with the face's O–H", "lengths_at_its_top_Å": {"O–H, parting": 1.39, "H–Cl, forming": 1.43, "Hf–O, forming": 1.88}, "reaction_energy_with_the_by_product_in_the_gas_eV": {"r²SCAN+rVV10": -1.53, "rev-vdW-DF2": -1.23, "optB88-vdW": -1.38, "HSE06-D3(BJ)": -1.68, "ωB97M-V": -1.65, "spread": "0.45 eV (29%)"}, "desorption_barrier_of_the_by_product_eV": {"r²SCAN+rVV10": 0.39, "rev-vdW-DF2": 0.37, "optB88-vdW": 0.41, "HSE06-D3(BJ)": 0.42, "ωB97M-V": 0.34, "spread": "0.08 eV (21%)"}, "vibrations": "calculated", "log10_prefactor_per_second_at_250_C": 12.5}, "other_reactions": [{"equation": "HfCl₄ → HfCl₃* + Cl*", "r²SCAN+rVV10": {"reaction_energy_eV": -2.65}, "notes_on_the_results": {"doubts": ["At 250 °C its product mostly falls back."]}}]}}, "inhibitor_on_the_clean_surfaces": {"Ru(0001)": {"cell": "1.01 nm², 64 atoms before the gas, 3×3 k-points and 510 eV", "whole_molecule": {"held_by": "1 bond between its N and the face's Ru", "shortest_distances_Å": {"its N to the face's Ru": 2.28}, "bader_charge_of_the_bound_molecule_e": 0.07, "binding_energy_eV": {"r²SCAN+rVV10": -1.54, "rev-vdW-DF2": -1.28, "optB88-vdW": -1.32, "spread": "0.26 eV (17%)"}, "vibrations": "calculated", "desorption": {"log10_prefactor_per_second_at_250_C": 17.0, "log10_rate_constant_per_second": {"r²SCAN+rVV10": [-0.3, 3.0, 5.3], "rev-vdW-DF2": [2.8, 5.5, 7.3], "optB88-vdW": [2.3, 5.1, 7.0], "spread": [3.1, 2.5, 2.0]}}}, "fastest_reaction_by_r²SCAN+rVV10_at_250_C": {"equation": "NMe₃ → C₃H₈N* + H*, by C–H scission", "doubts": ["Some of these results are doubtful; see the notes after them."], "sort": "scission of one of its C–H bonds", "lengths_at_its_top_Å": {"C–H, parting": 1.51}, "bader_charge_of_the_gas's_atoms_at_its_end_e": -0.5, "reaction_energy_eV": {"r²SCAN+rVV10": -1.97, "rev-vdW-DF2": -1.65, "optB88-vdW": -1.53, "spread": "0.44 eV (22%)"}, "vibrations": "calculated", "log10_prefactor_per_second_at_250_C": 12.8, "notes_on_the_results": {"doubts": ["By r²SCAN+rVV10 at 250 °C its H could return within a second, so its rate holds only if that H is carried off.", "Its reaction energy is that of a lower form of the product, to which no way was calculated."]}}}, "HfO₂": {"cell": "1.19 nm², 105 atoms before the gas, 1×1 k-points and 540 eV", "whole_molecule": {"held_by": "1 bond between its N and the face's Hf", "shortest_distances_Å": {"its N to the face's Hf": 2.56}, "bader_charge_of_the_bound_molecule_e": 0.04, "binding_energy_eV": {"r²SCAN+rVV10": -1.22, "rev-vdW-DF2": -0.99, "optB88-vdW": -1.19, "HSE06-D3(BJ)": -1.22, "ωB97M-V": -1.31, "spread": "0.32 eV (26%)"}, "vibrations": "calculated", "desorption": {"log10_prefactor_per_second_at_250_C": 17.2, "log10_rate_constant_per_second": {"r²SCAN+rVV10": [4.4, 6.9, 8.5], "rev-vdW-DF2": [7.0, 9.0, 10.3], "optB88-vdW": [4.7, 7.1, 8.7], "HSE06-D3(BJ)": [4.3, 6.8, 8.5], "ωB97M-V": [3.3, 6.0, 7.8], "spread": [3.7, 3.0, 2.5]}}}, "reactions": "None was found, of the sorts that are searched."}}, "inhibitor_layers": {"Ru(0001)": {"form": "a layer of C₃H₈N from NMe₃, held by C–Ru and N–Ru bonds (NMe₃ → C₃H₈N* + ½ H₂)", "molecules_in_the_cell": 5, "molecules_per_nm2": 3.2, "height_Å": 4.0, "bonds_to_the_face": {"C–Ru": {"for_each_molecule": 2.0, "mean_Å": 2.27}, "N–Ru": {"for_each_molecule": 1.0, "mean_Å": 2.25}}, "share_of_the_face_hidden_from_above": 0.82, "widest_opening_from_above_Å": 2.3, "widest_opening_with_one_missing_Å": 3.9, "energy_of_adding_the_first_eV": {"r²SCAN+rVV10": -1.31, "rev-vdW-DF2": -1.11, "optB88-vdW": -1.06, "spread": "0.25 eV (19%)"}, "loss_by_H₂O": {"equation": "C₃H₈N* + H₂O → NMe₃ + OH*", "doubts": ["Some of these results are doubtful; see the notes after them."], "reaction_energy_with_the_by_product_in_the_gas_eV": {"r²SCAN+rVV10": 0.58, "rev-vdW-DF2": 0.45, "optB88-vdW": 0.36, "spread": "0.22 eV (38%)"}, "the_same_with_the_product_settled_to_a_lower_form_which_the_rates_do_not_use_eV": {"r²SCAN+rVV10": 0.26, "rev-vdW-DF2": 0.16, "optB88-vdW": 0.1, "spread": "0.16 eV (62%)"}, "vibrations": "calculated", "log10_rate_per_molecule_per_second": {"r²SCAN+rVV10": [-2.2, -1.3, -0.7], "rev-vdW-DF2": [-3.1, -2.1, -1.3], "optB88-vdW": [-2.2, -1.3, -0.7], "spread": [0.9, 0.8, 0.6]}, "notes_on_the_results": {"doubts": ["This is of H₂O's binding. The face has rearranged under the bound molecule, in that 1 of its Ru–C and 1 of its Ru–H bonds parted. The binding includes that, and no barrier to it was searched for.", "The layer is crowded, in that its weakest molecule gains 0.8 eV less than a lone one in r²SCAN+rVV10. Any one molecule's loss can relieve that, so a fast loss may only thin the layer."]}}}, "HfO₂": {"form": "a layer of whole NMe₃ molecules (NMe₃ → NMe₃*)", "doubts": ["Some of these results are doubtful; see the notes after them."], "molecules_in_the_cell": 2, "molecules_per_nm2": 1.7, "height_Å": 1.9, "bonds_to_the_face": {"N–Hf": {"for_each_molecule": 1.0, "mean_Å": 2.58}}, "share_of_the_face_hidden_from_above": 0.46, "widest_opening_from_above_Å": 5.9, "widest_opening_with_one_missing_Å": 9.1, "face's_protons_left_in_the_cell": {"O–H": 8}, "energy_of_adding_the_first_eV": {"r²SCAN+rVV10": -1.22, "rev-vdW-DF2": -1.0, "optB88-vdW": -1.2, "HSE06-D3(BJ)": -1.22, "ωB97M-V": -1.31, "spread": "0.31 eV (25%)"}, "notes_on_the_results": {"doubts": ["By r²SCAN+rVV10 this form wouldn't be taken up in 100 s at 100 Pa and then stay for a second, between 100 and 300 °C, so the layer may not form.", "The layer that we call full hides 46% of the face, not counting the face's own groups, and has an opening 5.9 Å wide. One more molecule can be added, and only our criterion on its energy stops the layer there."]}}}, "precursor_on_a_full_layer": {"Ru(0001)": {"doubts": ["Some of these results are doubtful; see the notes after them."], "whole_molecule": {"held_by": "no bond or hydrogen bond, going by distances", "shortest_distances_Å": {"its Hf to an inhibitor's H": 3.32}, "height_of_its_Hf_above_the_undisturbed_layer's_highest_heavy_atom_Å": 3.0, "bader_charge_of_the_bound_molecule_e": -0.09, "binding_energy_eV": {"r²SCAN+rVV10": -0.45, "rev-vdW-DF2": -0.38, "optB88-vdW": -0.61, "spread": "0.23 eV (51%)"}, "vibrations": "estimated", "desorption": {"log10_rate_constant_per_second": {"r²SCAN+rVV10": [12.4, "at once", "at once"], "rev-vdW-DF2": ["at once", "at once", "at once"], "optB88-vdW": [10.6, 11.7, 12.5]}}}, "notes_on_the_results": {"doubts": ["The whole precursor also has a lower state between the inhibitors. In r²SCAN+rVV10 it lies at -0.98 eV from the gas, and a held structure on that way in at -0.20. The rates don't wait in it, and so may be too high where it's cool."]}}, "HfO₂": "It wasn't calculated, since this layer isn't shown to stay at any of these temperatures, by any of the methods."}, "precursor_on_a_layer_with_one_molecule_missing": {"Ru(0001)": {"not_searched": ["No further reaction was searched, since in the learned potential the precursor reacts freely with the face itself."], "whole_molecule": {"held_by": "bonding of its Hf to the face's Ru and bonding of its Cl to the face's Ru", "shortest_distances_Å": {"its Cl to the face's Ru": 2.47, "its Hf to the face's Ru": 2.65}, "height_of_its_Hf_above_the_undisturbed_layer's_highest_heavy_atom_Å": -0.7, "bader_charge_of_the_bound_molecule_e": -0.49, "binding_energy_eV": {"r²SCAN+rVV10": -2.49, "rev-vdW-DF2": -1.97, "optB88-vdW": -2.0, "spread": "0.52 eV (21%)"}, "vibrations": "estimated", "desorption": {"log10_prefactor_per_second_at_250_C": 17.6, "log10_rate_constant_per_second": {"r²SCAN+rVV10": [-11.3, -5.8, -2.0], "rev-vdW-DF2": [-5.2, -0.8, 2.1], "optB88-vdW": [-5.5, -1.1, 1.9], "spread": [6.1, 5.0, 4.1]}}}, "fastest_reaction_by_r²SCAN+rVV10_at_250_C": {"equation": "HfCl₄ → HfCl₃* + Cl*", "doubts": ["Some of these results are doubtful; see the notes after them."], "sort": "scission of its Hf–Cl bond", "lengths_at_its_top_Å": {"Hf–Cl, parting": 3.01}, "reaction_energy_eV": {"r²SCAN+rVV10": -2.36, "rev-vdW-DF2": -1.82, "optB88-vdW": -1.84, "spread": "0.54 eV (23%)"}, "vibrations": "from the clean face and estimated", "log10_prefactor_per_second_at_250_C": 13.1, "notes_on_the_results": {"doubts": ["By r²SCAN+rVV10 at 250 °C its product mostly falls back, so its rate rests on the assumed further step, and would be higher if that is quicker, as when its parts move apart on the metal or one of them desorbs."]}}}, "HfO₂": "It wasn't calculated, since this layer isn't shown to stay at any of these temperatures, by any of the methods."}, "comparison": {"about": "These are calculated steps on ideal slabs, and no forecast of whether or where a film grows, even where the methods agree. A rule that we built on such steps called 22 of 50 published cases of selective deposition rightly (44%), where always saying “no selectivity” gets 25. What follows comes from the same states as the rates above. The precursor's uptake is how often an empty site gains it for at least a second. Where the bound molecule stays that long, every collision is assumed to count, less any that a calculated saddle before that state turns back. Otherwise it's the collisions times the chance of its likeliest reaction that leaves its central atom there. It has a range where a product can fall back or carry that atom off, or where the whole molecule, if it ignored its neighbours, would fill most sites but leaves within a second, as the further step that uses that state up takes a second or no time. Where r²SCAN+rVV10 has a by-product leave within that second, its calculated exit is the further step, and gives no range. By our own criterion the inhibitor stays where a lone molecule takes the layer's form within 100 s at 100 Pa, and then can't return to the gas within a second. A form that loses an H to a metal, or an acidic one to a bare metallic nitride's N or a metal's adsorbed O (whose hop to the metal is assumed), stays instead unless it's over 0.2 eV uphill in free energy, with that H adsorbed or gone as H₂ at 0.1 Pa, and always where we lack the H's energy. The layer is then taken to be complete, unless heat removes one of its molecules, or takes one over the top of a scission on a metal (other than a β hydrogen's), within a second, which may only thin it, and the precursor then has no rate. Nor has it where a form that wouldn't last crosses such a top, or loses one of two fragments other than H, sooner than it returns to the gas. Otherwise, where no form stays the surface is taken to be clean, though a few molecules may still break there, and where only another form does, whose layer wasn't calculated, the precursor has no rate. A layer is full by our own cut-off on what a further molecule gains, and a missing molecule's site is as it was before the inhibitor came. Further bonds, cross-links and reactions of a molecule's leftover ligands are left out, and only a few sorts of loss were searched. A form that has given off a by-product is assumed not to return, though on a hydroxylated oxide it might, by taking a neighbouring OH's proton.", "the_inhibitor's_fate": {"Ru(0001)": {"note": "These leave out its decomposition, which has no calculated rate.", "r²SCAN+rVV10": ["stays unless it decomposes", "stays unless it decomposes", "stays but may not fill its layer"], "rev-vdW-DF2": ["stays but may not fill its layer", "stays but may not fill its layer", "stays but may not fill its layer"], "optB88-vdW": ["stays but may not fill its layer", "stays but may not fill its layer", "stays but may not fill its layer"]}, "HfO₂": {"r²SCAN+rVV10": ["doesn't stay", "doesn't stay", "doesn't stay"], "rev-vdW-DF2": ["doesn't stay", "doesn't stay", "doesn't stay"], "optB88-vdW": ["doesn't stay", "doesn't stay", "doesn't stay"], "HSE06-D3(BJ)": ["doesn't stay", "doesn't stay", "doesn't stay"], "ωB97M-V": ["doesn't stay", "doesn't stay", "doesn't stay"]}}, "log10_of_the_precursor's_uptake_on_Ru(0001)_over_that_on_HfO₂": {"without the inhibitor": {"r²SCAN+rVV10": [0.0, 0.0, 0.0], "rev-vdW-DF2": [0.0, 0.0, 0.0], "optB88-vdW": [0.0, 0.0, 0.0], "spread": [0.0, 0.0, 0.0]}}, "at_250_C": {"the inhibitor": "By r²SCAN+rVV10, on Ru(0001) the inhibitor stays unless it decomposes, and on HfO₂ it doesn't stay. On Ru(0001) H₂O removes a better-held molecule of the layer in about 10^1 s (C₃H₈N* + H₂O → NMe₃ + OH*, +0.6 eV), which may only thin it, as it's crowded. What that leaves can differ from the calculated gap. On Ru(0001) no rate is given for the layer's loss by heat.", "without the inhibitor": "By r²SCAN+rVV10, on Ru(0001) the precursor binds by 2.9 eV and stays, and is assumed to be taken up at every collision, which is an upper limit, as any barrier on its way in is left out. On HfO₂ the precursor binds by 2.8 eV and stays, and is assumed to be taken up at every collision, which is an upper limit, as any barrier on its way in is left out. Its calculated uptake is within tenfold on the two by all 3 methods. It's over 1 s⁻¹ on both by all 3 methods."}}}